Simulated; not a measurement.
{"formula": "CoNi3Si8", "space_group": "Pm-3m", "property": "thermal expansion", "method": {"name": "the quasi-harmonic approximation to first order (Grüneisen's relation), by finite displacements in r²SCAN", "program": "The DFT code for the forces and stresses, with our own scripts for the phonons and their sums", "known_error": "In our test of r²SCAN on 24 metals, mostly elements, the mean coefficient near 300 K was typically 10% from the measured one, and nine in ten were within 27%."}, "notes": ["The phonons are frozen waves at 2 special wavevectors, in supercells of up to 24 atoms, with the crystal pulled and pushed by up to 0.8%.", "The modes and the stiffness are kept as at 0 K, so above 300 K a real crystal's coefficient usually rises further than these do.", "The full quasi-harmonic approximation, which lets the crystal soften as it swells and here, as a simplification, takes each frequency as a straight line in the strain, is no surer than the first order.", "In our test, a finer set of wavevectors typically moved the Grüneisen parameter of a group of modes by under 0.1, but by up to 0.4, and its mean frequency by up to 6%.", "The listed modes are at the volume of 0 K, and their Grüneisen parameters are for pressure from all sides. A single mode's is less sure than a group's, above all at a low frequency.", "Left out are defects, melting and other changes of phase, and any anharmonicity beyond the modes' shift with strain.", "A mean coefficient is over the directions, and at one temperature unless a range is named. The bulk moduli are Reuss's bound. Those at 0 and 300 K are the static lattice's at those temperatures' volumes, so they have only the softening that comes from swelling. The modes are grouped by frequency, and their Grüneisen parameters are weighted by heat capacity. Those, the thermal pressures and any compliances are at the volume of 0 K with zero-point motion, and the mean coefficient is the thermal pressure over three times the modulus there."], "structure": {"cell": {"a": 5.351}, "sites": [["Co", "1a", 0, 0, 0], ["Ni", "3c", 0, 0.5, 0.5], ["Si", "8g", 0.2481, 0.2481, 0.2481]], "relaxed_in": "r²SCAN", "starting_structure": "an ordered model of a disordered alloy, made by putting other elements into a structure from the Materials Project or the Crystallography Open Database and relaxing it with the learned potential PET-OMat"}, "values": {"mean_linear_expansion_at_300_K_1e-6_per_K": 9.1, "mean_linear_expansion_by_temperature_1e-6_per_K": {"100 K": 3.1, "200 K": 7.4, "300 K": 9.1, "400 K": 9.8, "500 K": 10.2, "700 K": 10.6, "1000 K": 10.9, "1300 K": 11.0}, "mean_linear_expansion_from_300_to_1000_K_1e-6_per_K": 10.4, "fully_quasi_harmonic_expansion_at_300_K_1e-6_per_K": 9.5, "electrons_part_of_expansion_1e-6_per_K": 0.1, "mean_gruneisen_parameter_at_300_K": 1.71, "mean_frequency_by_third_of_the_modes_cm-1": {"lowest": 193, "middle": 313, "highest": 383}, "gruneisen_parameter_by_third_of_the_modes": {"lowest": 1.5, "middle": 1.7, "highest": 1.9}, "part_of_mean_expansion_by_third_of_the_modes_1e-6_per_K": {"lowest": 3.0, "middle": 3.0, "highest": 3.0}, "thermal_pressure_at_300_K_MPa_per_K": 4.6, "zero_point_swelling_percent_of_volume": 0.7, "volume_at_300_K_Å3_per_atom": 12.92, "density_at_300_K_g_per_cm3": 4.93, "static_bulk_modulus_GPa": 176, "bulk_modulus_at_0_K_GPa": 170, "bulk_modulus_at_300_K_GPa": 167, "heat_capacity_at_constant_pressure_at_300_K_J_per_K_mol_atoms": 21.3, "specific_heat_at_300_K_J_per_g_K": 0.557, "electrons_part_of_heat_capacity_J_per_K_mol_atoms": 0.1, "calculated_wavevectors": [{"at": "X", "percent_of_zone": 50.0, "modes_as_cm-1_and_gruneisen_parameter": [[117, 1.4], [117, 1.4], [128, 1.3], [128, 1.3], [189, 2.35], [193, 2.3], [220, 1.43], [230, 1.41], [237, 1.48], [237, 1.48], [257, 1.46], [257, 1.46], [269, 1.63], [273, 1.61], [276, 1.55], [286, 1.52], [295, 1.84], [295, 1.84], [298, 1.84], [298, 1.84], [319, 1.68], [333, 1.59], [348, 1.95], [348, 1.95], [353, 1.95], [353, 1.95], [372, 2.03], [372, 2.03], [380, 1.98], [380, 1.98], [388, 1.91], [390, 1.91], [402, 1.96], [402, 1.94], [411, 1.97], [418, 1.94]]}, {"at": "M", "percent_of_zone": 50.0, "modes_as_cm-1_and_gruneisen_parameter": [[122, 1.4], [137, 1.4], [137, 1.4], [145, 1.3], [194, 1.3], [200, 1.34], [200, 1.34], [213, 1.32], [230, 1.83], [236, 1.85], [252, 1.77], [252, 1.77], [293, 1.67], [293, 1.63], [293, 1.63], [305, 1.71], [309, 1.52], [318, 1.67], [324, 1.61], [324, 1.61], [357, 2.02], [358, 1.84], [358, 1.83], [358, 1.83], [366, 1.98], [368, 1.95], [368, 1.95], [371, 1.81], [372, 1.86], [373, 1.8], [373, 1.8], [376, 1.72], [389, 1.82], [406, 1.67], [406, 1.71], [406, 1.71]]}]}, "ground_state": {"method": "r²SCAN", "program": "dft", "energy_above_hull_meV_per_atom": 0, "magnetic_order": "none"}, "notes_on_the_results": {"notes": ["The wavevectors were chosen by the learned potentials PET-OMAD and PET-MAD, which give 9.9 and 11.6 × 10⁻⁶/K for the mean coefficient, on structures that the potentials relaxed and DFT didn't. In our tests such a set typically missed a denser one's mean coefficient by 1%, and one time in ten by 4%.", "No mode at these wavevectors has a negative Grüneisen parameter.", "In DFT the crystal has no imaginary mode at the wavevectors that were calculated for these numbers, near the volume that zero-point motion gives it. The electrons are smeared by 0.25 eV, which can hide an instability that comes from states near the Fermi level. The crystal is stable throughout the zone in the learned potentials PET-OMAD, PET-MAD and PET-OMat, on structures that the potentials relaxed and DFT didn't.", "A separate calculation of its harmonic spectrum, by frozen waves, found no imaginary mode at its own wavevectors."]}, "run_times": {"this_property": ["The learned potential PET-OMAD, relaxation, and quasi-harmonic phonons in supercells (12-atom unit cell): 1.9 min on 4 vCPUs (AMD EPYC).", "The learned potential PET-MAD, relaxation, and quasi-harmonic phonons in supercells (12-atom unit cell): 3.6 min on 4 vCPUs (AMD EPYC).", "The learned potential PET-OMat, relaxation, and quasi-harmonic phonons in supercells (12-atom unit cell): 1.9 min on 4 vCPUs (AMD EPYC).", "r²SCAN single point, 8 runs (12 atoms, 500 k-points): 11 to 14 s each on 4 vCPUs (AMD EPYC), summing to 97 s.", "r²SCAN single point, 14 runs (24 atoms): from 19 s to 28 s (both of those: 96 k-points) on 16 vCPUs (AMD EPYC), summing to 5.4 min.", "Together these used 2.0 vCPU-hours."]}}